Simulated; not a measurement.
{"material": "amorphous Al₆₂Hf₃₈ oxide", "family": "amorphous high-κ oxides", "design": {"base": "Hf", "second": "Al", "second_percent": 62, "third": null, "third_percent": 0, "fourth": null, "fourth_percent": 0, "nitrogen": 0}, "nominal_atomic_percent": {"Al": 23.05, "Hf": 14.13, "O": 62.83}, "method": "One cell of this glass, which learned potentials quenched from the melt and DFT then relaxed. One cell's values scatter about the glass's. Springs kept the hot anions from pairing. So fast a quench leaves more disorder than a real glass has, and the composition may really crystallise or unmix. VASP then calculated the cells in r²SCAN+rVV10 at one k-point, without spin. A cell counts as relaxed if no force is over 0.15 eV/Å. A learned potential proposes how the ions follow a strain or a field, and directions in which it slides are pinned. That can leave one cell's modulus a fifth too high. The moduli are Voigt's averages, an upper bound. Neighbours are counted within 1.32 times the cation's usual distance to its three nearest anions, and their means are over the cations. The mean bond length averages each kind of bond's median. The formation energy is from the elements' crystals and molecules, whose runs had their own cutoff and k-meshes, with no correction. The electrons' responses are plain r²SCAN's. The spectrum is of independent electrons on a finer mesh, with the empty bands raised by HSE06's shift. Tauc's line is fitted where α is 30,000 to 200,000 per cm, and no gap is given where it ends well below the cells' lowest transitions. The index is at 633 nm, from ε∞ in a finite field, with that spectrum's dispersion.", "check_against_measurements": {"summary": "Against measurements on dense films and bulk glasses of oxides and oxynitrides, this method's mean error, and its root-mean-square error in a change, were: density 1% low and 5% (45 cases); Young's modulus 18% low and 21% (29 cases); index 1% high and 3% (34 cases); dielectric constant κ 3% low and 37% (76 cases); Tauc gap 13% low and 23% (31 cases, and 1 with no value). Over amorphous materials of all sorts, they were 1% high and 2% for 50 bond lengths, and 1% high and 13% for 53 coordination numbers. No formation energy or thermal conductivity was compared.", "properties": {"density": {"bar": "met", "least_change_taken_as_resolved": "12%"}, "Young's modulus": {"bar": "missed, with an error in a change of 21% (23% among films), against a bar of 11% and 64% for predicting no change", "least_change_taken_as_resolved": "26%"}, "refractive index": {"bar": "missed, with an error in a change of 4.1% among films, against a bar of 3.5% and 19% for predicting no change", "least_change_taken_as_resolved": "7%"}, "dielectric constant κ": {"bar": "missed, with an error in a change of 37% (45% among films), against a bar of 15% and 90% for predicting no change", "least_change_taken_as_resolved": "57%"}, "Tauc gap": {"bar": "missed, with an error in a change of 23%, against a bar of 9% and 39% for predicting no change", "least_change_taken_as_resolved": "26%"}, "mean bond length": {"bar": "missed, with an error in a change of 2.7% among films, against a bar of 2% and 22% for predicting no change", "least_change_taken_as_resolved": "4%"}, "mean coordination number": {"bar": "missed, with an error in a change of 13% (15% among films), against a bar of 10% and 69% for predicting no change", "least_change_taken_as_resolved": "17%"}}}, "atoms_in_the_cell": {"Al": 24, "Hf": 14, "O": 64}, "density_g_per_cm3": 6.163, "youngs_modulus_gpa": 169.81, "mean_coordination": 5.342, "mean_bond_length_angstrom": 1.939, "formation_energy_ev_per_atom": -3.428, "bulk_modulus_gpa": 133.075, "shear_modulus_gpa": 65.955, "failures": [], "structure_from_the_learned_potential": {"cubic_cell_side_angstrom": 10.409, "positions_angstrom": {"Al": [[5.251, 2.277, 0.708], [4.665, 4.708, 4.516], [2.4, 9.775, 10.15], [3.958, 1.53, 6.109], [6.381, 0.723, 5.273], [2.262, 3.918, 2.197], [1.507, 1.2, 4.079], [5.718, 10.191, 2.423], [5.981, 6.953, 2.592], [4.946, 0.973, 8.473], [7.574, 2.918, 9.631], [0.094, 8.048, 9.479], [8.765, 8.142, 3.805], [0.797, 6.397, 3.567], [0.36, 4.056, 4.837], [9.73, 2.862, 1.309], [3.099, 7.254, 8.883], [5.037, 8.944, 7.161], [6.463, 7.853, 5.245], [9.943, 0.643, 9.655], [8.134, 5.842, 0.354], [7.179, 4.108, 2.666], [3.999, 5.083, 0.346], [4.101, 2.243, 3.452]], "Hf": [[8.735, 1.366, 3.674], [9.959, 2.326, 6.832], [3.301, 7.47, 5.191], [1.886, 9.834, 6.847], [3.268, 7.618, 1.615], [6.174, 5.905, 8.333], [8.829, 9.395, 6.765], [3.099, 4.116, 7.12], [7.036, 3.472, 6.367], [0.573, 5.142, 9.994], [2.225, 2.269, 9.699], [0.256, 9.697, 2.045], [9.437, 5.991, 6.752], [7.375, 9.214, 9.819]], "O": [[8.027, 1.657, 5.584], [7.102, 7.218, 9.859], [10.047, 4.936, 8.26], [6.735, 9.919, 1.027], [4.714, 0.957, 4.562], [5.763, 1.673, 6.743], [6.553, 3.228, 1.309], [9.329, 9.796, 3.753], [1.444, 6.839, 9.129], [10.341, 0.204, 6.468], [4.192, 5.851, 9.121], [3.624, 8.397, 10.1], [6.386, 3.917, 4.327], [3.931, 10.396, 7.169], [3.431, 5.572, 5.707], [0.083, 2.16, 4.634], [9.534, 9.396, 0.054], [8.217, 2.801, 7.91], [0.97, 4.634, 3.23], [8.7, 3.225, 2.829], [4.834, 6.29, 1.341], [9.174, 4.018, 5.738], [2.274, 1.02, 5.652], [6.901, 0.556, 3.532], [2.369, 2.3, 3.049], [5.838, 9.739, 8.589], [7.547, 5.412, 6.926], [8.901, 1.947, 10.382], [4.824, 8.699, 5.312], [6.021, 1.944, 9.552], [3.841, 3.324, 0.358], [7.333, 5.807, 2.052], [2.113, 4.175, 8.907], [1.579, 8.591, 0.95], [1.105, 3.298, 0.811], [0.527, 1.785, 8.533], [9.307, 4.458, 0.621], [4.745, 1.256, 2.036], [1.293, 9.367, 8.746], [4.778, 8.624, 2.44], [4.025, 4.074, 2.937], [7.163, 4.698, 9.635], [8.488, 7.614, 5.487], [9.535, 7.85, 7.876], [1.262, 3.587, 6.344], [3.585, 0.699, 9.799], [3.515, 2.284, 7.868], [5.343, 4.343, 7.252], [3.905, 3.177, 5.313], [1.169, 0.628, 0.252], [2.428, 7.051, 3.385], [2.405, 5.54, 1.05], [1.682, 10.089, 3.256], [0.345, 5.922, 5.201], [6.1, 7.472, 7.048], [10.094, 7.537, 2.855], [9.694, 6.75, 0.01], [5.341, 6.403, 4.222], [1.597, 8.417, 5.604], [7.057, 8.091, 3.48], [8.567, 10.392, 8.467], [3.454, 7.961, 7.344], [10.06, 1.245, 2.15], [6.963, 9.606, 5.967]]}}, "structure_relaxed_by_dft": {"cubic_cell_side_angstrom": 10.396, "positions_angstrom": {"Al": [[5.256, 2.268, 0.715], [4.657, 4.707, 4.523], [2.396, 9.757, 10.141], [3.95, 1.532, 6.112], [6.376, 0.73, 5.275], [2.264, 3.911, 2.197], [1.506, 1.195, 4.074], [5.703, 10.176, 2.439], [5.972, 6.951, 2.58], [4.944, 0.97, 8.463], [7.575, 2.915, 9.631], [0.088, 8.033, 9.455], [8.748, 8.128, 3.797], [0.79, 6.388, 3.549], [0.358, 4.051, 4.825], [9.723, 2.853, 1.312], [3.089, 7.24, 8.856], [5.025, 8.934, 7.146], [6.442, 7.846, 5.23], [9.936, 0.634, 9.636], [8.122, 5.835, 0.35], [7.177, 4.105, 2.669], [4.004, 5.07, 0.338], [4.101, 2.252, 3.464]], "Hf": [[8.727, 1.369, 3.677], [9.954, 2.341, 6.834], [3.29, 7.462, 5.177], [1.877, 9.828, 6.841], [3.259, 7.595, 1.604], [6.166, 5.905, 8.326], [8.82, 9.389, 6.737], [3.104, 4.12, 7.126], [7.03, 3.471, 6.369], [0.571, 5.126, 9.977], [2.229, 2.254, 9.696], [0.249, 9.679, 2.047], [9.425, 5.986, 6.738], [7.363, 9.212, 9.812]], "O": [[8.018, 1.657, 5.589], [7.1, 7.214, 9.839], [10.04, 4.909, 8.232], [6.72, 9.915, 1.037], [4.712, 0.956, 4.565], [5.757, 1.672, 6.745], [6.558, 3.22, 1.312], [9.317, 9.782, 3.769], [1.436, 6.827, 9.114], [10.333, 0.215, 6.464], [4.178, 5.835, 9.096], [3.614, 8.375, 10.077], [6.38, 3.918, 4.328], [3.921, 10.383, 7.169], [3.413, 5.561, 5.693], [0.085, 2.156, 4.634], [9.521, 9.377, 0.056], [8.209, 2.802, 7.911], [0.968, 4.626, 3.218], [8.702, 3.23, 2.832], [4.842, 6.277, 1.327], [9.156, 4.018, 5.723], [2.273, 1.023, 5.646], [6.896, 0.561, 3.533], [2.37, 2.295, 3.047], [5.836, 9.722, 8.572], [7.54, 5.403, 6.937], [8.897, 1.932, 10.372], [4.807, 8.701, 5.297], [6.019, 1.941, 9.543], [3.842, 3.312, 0.363], [7.33, 5.803, 2.054], [2.11, 4.162, 8.903], [1.578, 8.577, 0.949], [1.104, 3.293, 0.817], [0.536, 1.774, 8.524], [9.288, 4.44, 0.605], [4.74, 1.258, 2.044], [1.277, 9.362, 8.742], [4.76, 8.611, 2.438], [4.013, 4.084, 2.941], [7.143, 4.691, 9.627], [8.454, 7.589, 5.473], [9.534, 7.839, 7.847], [1.269, 3.589, 6.33], [3.59, 0.687, 9.791], [3.513, 2.28, 7.862], [5.331, 4.345, 7.235], [3.912, 3.172, 5.305], [1.171, 0.627, 0.257], [2.418, 7.036, 3.372], [2.409, 5.534, 1.038], [1.685, 10.073, 3.247], [0.341, 5.92, 5.185], [6.076, 7.459, 7.03], [10.075, 7.532, 2.84], [9.676, 6.736, 0.0], [5.335, 6.403, 4.221], [1.584, 8.423, 5.58], [7.041, 8.098, 3.463], [8.563, 10.367, 8.448], [3.433, 7.955, 7.32], [10.046, 1.24, 2.151], [6.949, 9.594, 5.963]]}}, "run_times": ["melt and quench on the learned potential PET-MAD-S 1.6 (with VASP's single points, to correct its pressure), 2 runs (97 atoms): 5,755 to 5,774 s each on 4 vCPUs (Intel Xeon).", "r²SCAN+rVV10 relaxation in VASP, 6 runs (97 to 102 atoms): 198 to 741 s each on 16 vCPUs (AMD EPYC, Intel Xeon).", "r²SCAN response to a field in VASP, 4 runs (97 to 102 atoms): 584 to 1,551 s each on 16 vCPUs (AMD EPYC, Intel Xeon).", "r²SCAN+rVV10 force constants in VASP, 4 runs (97 to 102 atoms): 416 to 525 s each on 16 vCPUs (AMD EPYC, Intel Xeon).", "r²SCAN+rVV10 elastic constants in VASP, 6 runs (97 to 102 atoms): 603 to 1,373 s each on 16 vCPUs (AMD EPYC, Intel Xeon).", "HSE06 levels in VASP, 4 runs (97 to 102 atoms): 119 to 205 s each on 16 vCPUs (AMD EPYC).", "r²SCAN optical spectrum in VASP, 4 runs (97 to 102 atoms): 352 to 506 s each on 16 vCPUs (AMD EPYC, Intel Xeon).", "melt and quench on the learned potential PET-MAD-S 1.6, 4 runs (97 to 102 atoms): 4,999 to 9,044 s each on 4 vCPUs (AMD EPYC)."]}